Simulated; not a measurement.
{"formula": "Y3Mg7Ir4", "space_group": "C2/m", "property": "relaxed structure and formation energy", "method": {"name": "r²SCAN", "program": "our DFT code", "known_error": "On alloys and other crystals with few anions or none in our tests, it missed measured formation enthalpies by 0.05 eV per atom and volumes by 1.5% on average. Its competing phases and elements may have used any of our builds. Put on one zero, their energies agreed within 0.13 meV per atom in nine of ten, but about one magnetic run in fifty ended in another state."}, "notes": ["A learned potential took the relaxation's first steps, and DFT finished it. No distortion of lower symmetry was looked for, except any that an order of spins or orbitals brings, so the crystal may be unstable against one.", "The values with spin–orbit coupling rest on a further run, with no atom moved. All the others leave it out. In our tests on six compounds, our DFT code and VASP differed by 0.01 eV per atom on average in the coupling's effect on the formation energy.", "The hull is built from a list of measured and predicted phases of these elements, in the same method. Most of those were relaxed by a learned potential and then loosely by DFT, which in a few left the potential's cell as it was.", "In our tests the cohesive energies of 22 transition metals missed by 0.4 eV per atom on average, and a compound carries its elements' errors in proportion.", "The states at the Fermi level are averaged over about 0.1 eV.", "A label such as Y1 counts that element's sites, in the structure's order.", "The formation energy is relative to hcp Y (ferromagnetic in r²SCAN, unlike the real metal; the moments lower that metal by about 40 meV per Y atom), hcp Mg and fcc Ir.", "Our list of phases has no other structure of this formula, so none was compared."], "values": {"formation_energy_eV_per_atom": -0.49, "energy_above_hull_meV_per_atom": 75, "cohesive_energy_eV_per_atom": 4.26, "band_gap_eV": 0.0, "states_at_fermi_level_per_eV_per_atom": 0.42, "unenhanced_sommerfeld_coefficient_mJ_per_K2_per_mol_of_atoms": 0.99, "density_g_per_cm3": 7.05, "volume_Å3_per_atom": 20.27, "magnetic_order": "none", "formation_energy_with_spin_orbit_eV_per_atom": -0.469, "band_gap_with_spin_orbit_eV": 0.0, "states_at_fermi_level_with_spin_orbit_per_eV_per_atom": 0.43, "dimensions_of_bonding": 3, "is_polar": false, "nearest_neighbours_Å": {"Mg–Ir": 2.61, "Y–Ir": 2.9}, "neighbours": {"Y1": "6 Ir (4 at 3.22 and 2 at 3.31 Å) and 10 Mg (4 at 3.48, 4 at 3.54 and 2 at 3.71 Å)", "Y2": "4 Ir (2 at 2.90 and 2 at 2.95 Å) and 9 Mg at 3.12 to 3.47 Å", "Mg1": "2 Ir at 2.65 Å (180° apart), 6 Mg (4 at 3.12 and 2 at 3.19 Å) and 4 Y at 3.40 Å [distorted cuboctahedron]", "Mg2": "3 Ir (2 at 2.72 and 1 at 2.81 Å), 5 Mg (2 at 2.93, 2 at 2.94 and 1 at 3.19 Å) and 4 Y (1 at 3.20, 2 at 3.47 and 1 at 3.71 Å) [1 more Ir at 3.70 Å]", "Mg3": "4 Ir (3 at 2.70 and 1 at 2.78 Å), 3 Mg (1 at 2.88 and 2 at 3.15 Å) and 5 Y (2 at 3.12, 1 at 3.21 and 2 at 3.48 Å)", "Mg4": "3 Ir (1 at 2.61 and 2 at 2.62 Å), 5 Mg (1 at 2.88, 2 at 2.94 and 2 at 3.12 Å) and 3 Y (1 at 3.36 and 2 at 3.54 Å)", "Ir1": "6 Mg at 2.62 to 2.78 Å and 3 Y (2 at 2.95 and 1 at 3.31 Å)", "Ir2": "5 Mg at 2.61 to 2.81 Å and 4 Y (2 at 2.90 and 2 at 3.22 Å)"}, "shortest_distances_of_other_pairs_Å": {"Y–Y": 3.95}, "lowest_mixture_of_other_formulas": [{"formula": "YMgIr", "space_group": "Pnma", "share_of_atoms": 0.643, "formation_energy_eV_per_atom": -0.714, "structure_is_from": "OQMD"}, {"formula": "Mg3Ir", "space_group": "P6_3cm", "share_of_atoms": 0.199, "formation_energy_eV_per_atom": -0.35, "structure_is_from": "the Materials Project"}, {"formula": "Mg44Ir7", "space_group": "F-43m", "share_of_atoms": 0.158, "formation_energy_eV_per_atom": -0.228, "structure_is_from": "the Materials Project"}], "energy_above_that_mixture_meV_per_atom": 75}, "structure": {"cell": {"a": 15.943, "b": 4.139, "c": 10.409, "beta": 124.26}, "sites": [["Y", "2a", 0, 0, 0], ["Y", "4i", 0.2991, 0, 0.2789], ["Mg", "2c", 0, 0, 0.5], ["Mg", "4i", 0.171, 0, 0.4303], ["Mg", "4i", 0.3204, 0, 0.9897], ["Mg", "4i", 0.4875, 0, 0.7135], ["Ir", "4i", 0.1097, 0, 0.8083], ["Ir", "4i", 0.336, 0, 0.7444]], "relaxed_in": "r²SCAN", "before_relaxation": {"source": "a calculated one from the Alexandria database", "space_group": "C2/m", "cell": {"a": 16.039, "b": 4.177, "c": 10.46, "beta": 124.41}, "sites": [["Y", "2a", 0, 0, 0], ["Y", "4i", 0.2989, 0, 0.2793], ["Mg", "2c", 0, 0, 0.5], ["Mg", "4i", 0.1708, 0, 0.4305], ["Mg", "4i", 0.3207, 0, 0.9893], ["Mg", "4i", 0.4877, 0, 0.7125], ["Ir", "4i", 0.1102, 0, 0.8085], ["Ir", "4i", 0.3369, 0, 0.7452]]}}, "notes_on_the_results": {"notes": ["No lower state came from starting with parallel or opposed spins."]}, "run_times": {"relaxation_and_ground_state": ["The learned potential PET-MAD, first guess at the structure, which DFT may not use (14 atoms): 10 s on 4 vCPUs (Intel Xeon).", "Our DFT code, r²SCAN single point, 2 runs (14 atoms): 34 s (120 k-points, light settings) and 53 s (40 k-points, spin-polarised) on 4 vCPUs (Intel Xeon).", "Our DFT code, r²SCAN single point, 10 runs: from 5 s (14 atoms, 160 k-points, light settings) to 88 s (28 atoms, 80 k-points, spin-polarised, light settings) on 16 vCPUs, summing to 3.7 min.", "Our DFT code, r²SCAN relaxation (14 atoms, 135 k-points, 5 steps): 12 s on 16 vCPUs (AMD EPYC).", "Our DFT code, r²SCAN single point with band energies (14 atoms, 160 k-points, bands at 225 k-points): 22 s on 16 vCPUs (Intel Xeon).", "Our DFT code, r²SCAN single point with density of states (14 atoms, 81 k-points, 648-point k-mesh for the density of states): 11 s on 16 vCPUs (Intel Xeon).", "Our DFT code, r²SCAN+SOC single point with density of states (14 atoms, 81 k-points, 648-point k-mesh for the density of states): 55 s on 16 vCPUs (Intel Xeon).", "Together these used 92 vCPU-minutes."]}}